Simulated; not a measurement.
{"formula": "NiIrGa", "space_group": "Cm", "property": "plasma frequency and Fermi velocity", "method": {"name": "r²SCAN", "program": "The DFT code and BoltzTraP2 26.3.1", "known_error": "In our tests on 28 metals, its plasma frequencies missed the measured ones by 13% in the median and were mostly too high, most of all in the magnets Fe and FeSn, at 1.7 and 2.6 times the measured."}, "notes": ["BoltzTraP2 interpolated the bands from 808 irreducible k-points. The sums over the Fermi surface are at 300 K, without spin–orbit coupling. The plasma frequency is Drude's, unscreened. All electrons are taken to have one mean free path λ, which isn't calculated. Correlations that make electrons heavier are left out.", "These are the figures of the magnetic order that is given, and can change much with that order.", "The remaining notes are on the crystal's structure and ground state.", "r²SCAN can give a metal moments that are too large, or that the real one lacks, and can choose the wrong order."], "structure": {"cell": {"a": 7.732, "b": 3.908, "c": 5.193, "beta": 100.05}, "sites": [["Ni", "2a", 0, 0, 0], ["Ni", "2a", 0.3255, 0, 0.1586], ["Ir", "2a", 0.3437, 0, 0.6726], ["Ir", "2a", 0.6521, 0, 0.3326], ["Ga", "2a", 0.6758, 0, 0.8562], ["Ga", "2a", 0.9895, 0, 0.4793]], "relaxed_in": "r²SCAN", "starting_structure": "a calculated one from the Alexandria database"}, "values": {"plasma_frequency_eV": 4.22, "rms_fermi_velocity_1e5_m_per_s": 4.32, "resistivity_times_mean_free_path_1e-16_ohm_m2": 14.0, "lowest_plasma_frequency_eV": 3.39, "highest_plasma_frequency_eV": 4.83, "resistivity_times_mean_free_path_along_best_axis_1e-16_ohm_m2": 11.7, "resistivity_times_mean_free_path_along_worst_axis_1e-16_ohm_m2": 18.8, "spin_polarisation_of_current_percent": 63}, "ground_state": {"method": "r²SCAN", "program": "dft", "energy_above_hull_meV_per_atom": 23, "magnetic_order": "ferromagnetic"}, "notes_on_the_results": {"notes": ["The plasma frequency is 4.83 eV at 10° from a, 4.32 along b and 3.39 at 10° from the normal to the ab plane, with a root mean square of 4.22.", "The resistivity times λ is 11.7 × 10⁻¹⁶ Ω m² at 6° from a, 13.1 along b and 18.8 at 6° from the normal to the ab plane, with a harmonic mean of 14.0.", "The mean plasma frequency is 3.82 eV for the majority spin and 1.81 eV for the minority spin, which add in squares. In these sums the two spins have 0.21 and 0.26 states per eV and atom, with root-mean-square velocities of 5.90 and 2.47 × 10⁵ m/s. With one relaxation time, the current's spin polarisation is 63%, in favour of the majority spin.", "The remaining notes are on the crystal's structure and ground state.", "Another structure of this formula, one from Alexandria in space group C2/m, lies 6 meV per atom below the crystal."]}, "run_times": {"this_property": ["r²SCAN single point with band energies, 3 runs (6 atoms, 1,568 k-points, spin-polarised): from 50 s (bands at 262 k-points) to 62 s (bands at 320 k-points) on 16 vCPUs (Intel Xeon), summing to 2.7 min.", "BoltzTraP2, band interpolation and Boltzmann transport, 2 runs (6 atoms, 9 bands): 11 s (262 irreducible k-points) and 14 s (808 irreducible k-points) on 4 vCPUs (AMD EPYC).", "Together these used 45 vCPU-minutes."]}}